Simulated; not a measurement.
{"formula": "C12H17NOZn", "space_group": "P-1", "property": "band gap", "method": {"name": "HSE06, without phonons or spin–orbit coupling, but for the values that name the coupling", "program": "dft", "known_error": ""}, "notes": ["Coordinates of k are in the reciprocal axes of the conventional cell."], "structure": {"cell": {"a": 8.044, "b": 8.662, "c": 9.383, "alpha": 78.23, "beta": 88.41, "gamma": 60.96}, "sites": [["N", "2i", 0.1896, 0.1241, 0.3429], ["H", "2i", 0.0639, 0.6821, 0.2634], ["H", "2i", 0.0946, 0.4598, 0.8027], ["H", "2i", 0.1277, 0.7699, 1.0065], ["H", "2i", 0.1134, 0.3314, 0.0661], ["H", "2i", 0.1389, 0.0294, 0.0957], ["H", "2i", 0.242, 0.5711, 0.9392], ["H", "2i", 0.2827, 0.9094, 0.8217], ["H", "2i", 0.27, 0.3662, 0.1683], ["H", "2i", 0.3156, 0.8398, 0.2206], ["H", "2i", 0.3607, 0.4726, 0.7063], ["H", "2i", 0.3777, 0.6369, 0.0294], ["H", "2i", 0.3544, 0.2478, 0.0264], ["H", "2i", 0.3968, 0.7081, 0.7594], ["H", "2i", 0.38, 0.933, 0.0568], ["H", "2i", 0.4611, 0.0256, 0.2628], ["H", "2i", 0.4704, 0.1825, 0.3766], ["H", "2i", 0.4645, 0.6698, 0.4795], ["Zn", "2i", 0.0488, 0.8887, 0.6614], ["C", "2i", 0.0531, 0.3102, 0.6719], ["C", "2i", 0.0727, 0.2238, 0.5577], ["C", "2i", 0.1507, 0.3933, 0.7125], ["C", "2i", 0.2135, 0.1951, 0.4475], ["C", "2i", 0.2528, 0.6886, 0.9523], ["C", "2i", 0.2659, 0.7958, 0.8051], ["C", "2i", 0.2595, 0.2704, 0.1146], ["C", "2i", 0.2852, 0.9656, 0.1446], ["C", "2i", 0.3068, 0.4014, 0.6561], ["C", "2i", 0.3107, 0.0921, 0.2213], ["C", "2i", 0.3671, 0.2319, 0.4555], ["C", "2i", 0.4064, 0.3215, 0.5429], ["O", "2i", 0.0438, 0.8383, 0.4555]], "relaxed_in": "r²SCAN+rVV10", "starting_structure": "a measured one from the Crystallography Open Database"}, "values": {"band_gap_eV": 2.86, "gap_type": "indirect", "valence_top_at": "zone-boundary point k = (0, 0, 0.5)", "conduction_bottom_at": "zone-boundary point k = (0.5, 0, −0.5)", "least_direct_gap_eV": 2.92, "least_direct_gap_at": "zone-boundary point k = (0.5, 0, 0)", "band_gap_with_spin_orbit_eV": 2.86}, "ground_state": {"method": "r²SCAN+rVV10", "program": "dft", "energy_above_hull_meV_per_atom": 166, "band_gap_eV": 2.18, "magnetic_order": "none"}, "notes_on_the_results": {"notes": ["Spin–orbit coupling doesn't change the gap in r²SCAN on this structure, and so is taken not to change HSE06's.", "The remaining notes are on the crystal's structure and ground state.", "Its volume ends 7% smaller than in the measured structure from which it began. The calculation leaves out thermal and zero-point expansion."]}, "run_times": {"this_property": ["HSE06 single point with band energies (64 atoms, 18 k-points, bands at 7 k-points): 52 s on 32 vCPUs (Intel Xeon).", "r²SCAN single point, 2 runs (64 atoms): 8 s (18 k-points) and 20 s (80 k-points) on 16 vCPUs (AMD EPYC).", "r²SCAN single point with band energies, 3 runs (64 atoms, 18 k-points): from 17 s (bands at 30 k-points) to 22 s (bands at 52 k-points) on 16 vCPUs, summing to 61 s.", "r²SCAN+SOC single point with band energies (64 atoms, 18 k-points, with a search for the band edges over many further k-points): 29 s on 16 vCPUs (AMD EPYC).", "Together these used 59 vCPU-minutes.", "Of these, the runs added for a study of the band edges with spin–orbit coupling (methods run: r²SCAN, r²SCAN+SOC) used 31 vCPU-minutes.", "A calculation may also rest on runs that weren't added for it."]}}